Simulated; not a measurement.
{"property": "formation energy and charge levels of a defect in a 2D semiconductor or insulator", "host": "monolayer WS₂ (2H)", "formula": "WS2", "defect": "Nb on a site of W beside a vacancy on a site of S", "symbol": "Nb_W–v_S", "series": ["Atoms on a site of W, beside a vacancy on a site of S, in monolayer WS₂, with what is put in changing", "Monolayers with Nb on the site of a cation beside a vacancy on the site of an anion, with the host changing"], "method": "Plane-wave PAW DFT in our DFT code, on a free-standing monolayer that repeats only in its plane, with no symmetry and no vibrations. r²SCAN+rVV10 made 61 rough relaxations in a cell of 48 sites at one k-point, from different sites, remade bonds, random moves and net spins, and from the lowest neutral shapes among 120 relaxations in the learned potential PET-MAD and in another. r²SCAN+rVV10 relaxed the lowest few at each charge in the main cell of 108 sites at Γ, and HSE06, which has no dispersion here, relaxed the lowest few of those, and each charge's shape at the next. r²SCAN+rVV10 also tried HSE06's lowest. rev-vdW-DF2 relaxed only r²SCAN+rVV10's lowest, or failing that HSE06's. Each of these three functionals has its own lattice, which is held. Forces were brought under 0.025 eV/Å. The charges from −2 to +2 were tried. The screened hybrid is a single point on HSE06's structure. It is r²SCAN with a share of exact exchange that follows the sheet's calculated screening, from 7% at short range to 100% at long range. Spin–orbit coupling is only in the values that name it, which are single points with any moment along the normal. Each listed charge's lowest state in the main cell was tested by our DFT code's search for lower electronic states. A charged cell is corrected to a lone defect by our own form of the dielectric-slab correction (after Komsa and others, Phys. Rev. X 4, 031044), with r²SCAN+rVV10's static polarisabilities and the far atoms' potentials.", "lab_check_and_known_error": "This kind missed its lab check for levels, sites and ionisation energies, and passed it for the type of doping. The levels were measured by tunnelling in Mo and W dichalcogenides on substrates, while these sheets are free, and are themselves uncertain by 0.1 to 0.35 eV. With spin–orbit shifts added, HSE06's one-electron levels missed 21 measured depths by 0.30 eV on average (14% of the gap, against a mark of 10%), mostly by being shallower, and ordered 87% of clearly different pairs rightly. Its charge transition levels missed 12 by 0.29 eV (15%), the screened hybrid's by 0.27 (14%), and both ordered only 55% rightly. HSE06 had the measured type of doping in 24 of 26 cases, and the site, shape or spin in 10 of 14, some of them measured on thicker crystals, and two hosts' ionisation energies missed by 3% on average. Before doubtful measurements were set aside those were 25 of 29, 10 of 15 and, for three hosts, 6%. No formation energy was checked against a measurement. In r²SCAN+rVV10, and mostly in Mo and W dichalcogenides, a cell about twice as large moved formation energies and levels by 0.02 eV on average (under 1% of the mean energy or gap), though a shallow carrier's can move by 0.2. In that functional VASP repeated 49 formation energies to 0.02 eV on average (0.7% of their mean size), and 99 levels to under 0.01 eV (0.3% of the gap). In 59 cases from across this kind, a search with three times the starts found an HSE06 state that was over 0.1 eV lower (4% of a typical gap) at 10 of 195 charges, by up to 0.85 eV, though at none in a Mo or W dichalcogenide.", "definitions": "A defect counts as named while its guests stay near their sites and no other atom leaves its own by most of a bond. Other defects of the same atoms, such as swaps, weren't searched in full. Charge transition levels are thermodynamic, between the lowest shapes and spins found at each charge, and include the weakly screened energy of charging a sheet in vacuum. Of the band gaps, only the screened hybrid's and G₀W₀'s have that energy too, so a level just beyond another method's edge (a negative depth) can be inside a free sheet's gap. The screened hybrid's depths can be a few tenths of an eV too large, as its gap is mostly wider than G₀W₀'s and lacks spin–orbit coupling. A substrate or a dielectric would narrow the gap, and make donors and acceptors shallower. A carrier spreads over the cell if its mean weight on the outer half of the atoms is over 60% of that on all. A charge that is only such a carrier isn't counted, and a method that doesn't hold a charge has no value for its levels. A defect that is positive at mid-gap acts as a donor, and one that is negative as an acceptor, while a neutral one may still be a deep trap. There two charges are given where a level lies within 0.1 eV, and a neutral defect's spread carrier counts as given up. The screening length is 2π times the in-plane polarisability. One-electron levels are Kohn–Sham eigenvalues above that method's valence band, aligned by the far atoms with no charge correction. They're among the ten bands on either side of the last filled one, less those that spread over the cell. Without spin or spin–orbit coupling each holds two electrons. HSE06's solid reservoirs have r²SCAN+rVV10's cells, which are scaled to its own minimum unless they hold layers, chains or molecules. In a limit that is rich in one of the host's elements, the monolayer sets the other's, and no further compound is considered. A method in which the monolayer is unstable against its elements has no such limits. Heights count from the bent sheet, and nearest atoms are in Å from the defect's middle, with z along the normal. Moments are Hirshfeld's. A small v is a vacancy.", "notes": ["Nb_W–v_S(+1) has another spin within 0.05 eV in HSE06, so its spin is undecided.", "At the charge +2, r²SCAN+rVV10 didn't hold a further hole at the defect.", "In HSE06 the level to the charge -2 lies well inside the conduction band, and isn't listed.", "In the screened hybrid the charge +1 is stable over less than 0.15 eV, which is within the method's error."], "host_values": {"lattice_constants_Å": {"HSE06": [3.159], "r²SCAN+rVV10": [3.17], "rev-vdW-DF2": [3.173]}, "bonds_in_HSE06_Å": {"W–S": [2.4]}, "band_gap_eV": {"HSE06": 2.36, "screened hybrid": 2.93, "r²SCAN+rVV10": 1.97, "rev-vdW-DF2": 1.86, "r²SCAN+rVV10 with spin–orbit coupling": 1.71, "G₀W₀ from r²SCAN, on HSE06's structure": 2.7}, "valence_band_from_the_vacuum_eV": {"HSE06": -6.11, "screened hybrid": -6.43, "r²SCAN+rVV10": -5.95, "rev-vdW-DF2": -5.93, "r²SCAN+rVV10 with spin–orbit coupling": -5.72}, "static_screening_length_in_r²SCAN+rVV10_Å": 37.7, "formation_energy_eV_per_formula_unit": {"HSE06": -2.74, "r²SCAN+rVV10": -2.55, "rev-vdW-DF2": -2.49}}, "formation_energy_when_neutral_eV": {"from bcc Nb, bcc W and α-S": {"HSE06": 2.39, "r²SCAN+rVV10": 2.37, "rev-vdW-DF2": 2.41}, "on the two limits": "They are lower bounds, since a guest's own compounds with the host's elements may form first, which can raise them by several eV.", "W-rich, with Nb from bcc Nb": {"HSE06": 1.01, "r²SCAN+rVV10": 1.09, "rev-vdW-DF2": 1.16}, "S-rich, with Nb from bcc Nb": {"HSE06": -0.36, "r²SCAN+rVV10": -0.18, "rev-vdW-DF2": -0.08}}, "energy_to_part_it_into_its_two_neutral_defects_eV": {"HSE06": 0.12, "r²SCAN+rVV10": 0.09, "rev-vdW-DF2": 0.06}, "charge_with_the_Fermi_level_at_mid_gap": {"HSE06": "-1", "screened hybrid": "-1", "r²SCAN+rVV10": "-1", "rev-vdW-DF2": "-1"}, "charges_stable_within_the_gap": {"HSE06": [0, -1], "screened hybrid": [1, 0, -1]}, "charge_transition_levels": [{"transition": "(+1/0)", "from_the_vacuum_eV": {"HSE06": -6.37, "screened hybrid": -6.36, "r²SCAN+rVV10": -6.22}, "above_the_valence_band_eV": {"HSE06": -0.26, "screened hybrid": 0.07, "r²SCAN+rVV10": -0.27}, "below_the_conduction_band_eV": {"HSE06": 2.62, "screened hybrid": 2.86, "r²SCAN+rVV10": 2.24}}, {"transition": "(0/-1)", "caution": "Some of these results are doubtful; see the notes after them.", "from_the_vacuum_eV": {"HSE06": -5.46, "screened hybrid": -5.46, "r²SCAN+rVV10": -5.39, "rev-vdW-DF2": -5.44, "r²SCAN+rVV10 with spin–orbit coupling": -5.3}, "above_the_valence_band_eV": {"HSE06": 0.65, "screened hybrid": 0.98, "r²SCAN+rVV10": 0.56, "rev-vdW-DF2": 0.49, "r²SCAN+rVV10 with spin–orbit coupling": 0.42}, "below_the_conduction_band_eV": {"HSE06": 1.71, "screened hybrid": 1.95, "r²SCAN+rVV10": 1.41, "rev-vdW-DF2": 1.37, "r²SCAN+rVV10 with spin–orbit coupling": 1.29}, "notes_on_the_results": {"caution": ["In r²SCAN+rVV10 with spin–orbit coupling a carrier spreads over the cell, unlike in HSE06."]}}], "agreement_of_the_methods": "HSE06, r²SCAN+rVV10 and rev-vdW-DF2 agree on the sign of the formation energy from the elements, and span 0.04 eV, or 2% of the largest. HSE06, screened hybrid, r²SCAN+rVV10 and rev-vdW-DF2 agree on its charge at mid-gap. From the vacuum, the 3 functionals' (+1/0) levels span 0.15 eV, or 6% of HSE06's gap. From the vacuum, the 4 functionals' (0/-1) levels span 0.07 eV, or 3% of HSE06's gap.", "states": [{"charge": 1, "method": "HSE06", "net_spin_μB": 0, "structure": "One Nb lies 0.12 Å sideways from a site of W, with 5 S at 2.42 and 2.45 (×4) Å and 6 W at 3.02 (×2), 3.15 (×2) and 3.30 (×2) Å. A site of S is empty, and around it W–W is 3.07 Å, against 3.16 Å in the perfect sheet. The two sites are 2.40 Å apart.", "Bader_charges_e": ["Nb +1.54"], "one_electron_levels_in_the_gap_eV": {"HSE06": ["0.27: empty, 57% on W, 36% on S, 8% on Nb", "2.01: empty, 62% on W, 31% on S, 7% on Nb", "2.33: empty, 46% on W, 32% on S, 22% on Nb"]}, "charge_correction_eV": 0.73, "nearest_atoms": ["Nb 0.00 -0.85 -0.02", "S 1.59 -1.86 1.53", "S -1.59 -1.86 1.53", "S -1.58 -1.90 -1.58", "S 1.58 -1.90 -1.58", "S 0.00 0.88 -1.72", "W -1.53 1.75 -0.13", "W 1.53 1.75 -0.13", "S 3.06 0.87 1.49", "S -3.06 0.87 1.49", "S -1.53 3.53 1.48", "S 1.53 3.53 1.48", "W 3.14 -0.96 -0.04", "W -3.14 -0.96 -0.04", "W 1.63 -3.72 0.00", "W -1.63 -3.72 0.00"], "next_states_found": [{"higher_by_eV": {"HSE06": 0.01}, "net_spin_μB": 2, "structure": "One Nb lies on a site of W, with 5 S at 2.40 and 2.42 (×4) Å and 6 W at 3.15 (×4) and 3.23 (×2) Å. A site of S is empty, and around it W–W is 3.18 Å, against 3.16 Å in the perfect sheet. The two sites are 2.40 Å apart."}]}, {"charge": 0, "method": "HSE06", "net_spin_μB": 1, "structure": "One Nb lies 0.12 Å sideways from a site of W, with 5 S at 2.42 and 2.45 (×4) Å and 6 W at 3.02 (×2), 3.15 (×2) and 3.28 (×2) Å. A site of S is empty, and around it W–W is 3.04 Å, against 3.16 Å in the perfect sheet. The two sites are 2.40 Å apart.", "largest_moments_μB": ["W 0.22", "W 0.22", "Nb 0.12"], "Bader_charges_e": ["Nb +1.55"], "one_electron_levels_in_the_gap_eV": {"HSE06": ["2.04: up, empty, 62% on W, 31% on S, 7% on Nb", "2.31: up, empty, 44% on W, 32% on S, 24% on Nb", "0.48: down, empty, 54% on W, 35% on S, 11% on Nb", "2.12: down, empty, 62% on W, 31% on S, 7% on Nb"], "r²SCAN+rVV10 with spin–orbit coupling": ["1.46: empty", "1.49: empty"]}, "nearest_atoms": ["Nb 0.00 -0.85 -0.05", "S -1.58 -1.84 1.52", "S 1.58 -1.84 1.52", "S 0.00 0.88 -1.73", "S 1.59 -1.90 -1.59", "S -1.58 -1.90 -1.59", "W -1.52 1.76 -0.13", "W 1.52 1.76 -0.13", "S 3.05 0.87 1.49", "S -3.05 0.87 1.49", "S -1.53 3.52 1.48", "S 1.53 3.52 1.48", "W 3.15 -0.95 -0.04", "W -3.15 -0.95 -0.04", "W 1.61 -3.71 0.00", "W -1.61 -3.71 0.00"]}, {"charge": -1, "method": "HSE06", "net_spin_μB": 0, "structure": "One Nb lies 0.07 Å sideways from a site of W, with 5 S at 2.43 (×3) and 2.44 (×2) Å and 6 W at 3.05 (×2), 3.14 (×2) and 3.21 (×2) Å. A site of S is empty, and around it W–W is 3.02 Å, against 3.16 Å in the perfect sheet. The two sites are 2.40 Å apart.", "Bader_charges_e": ["Nb +1.57"], "one_electron_levels_in_the_gap_eV": {"HSE06": ["0.14: filled, 58% on W, 34% on S, 8% on Nb", "2.24: empty, 64% on W, 30% on S, 6% on Nb"], "r²SCAN+rVV10 with spin–orbit coupling": ["1.55 (×2): empty"]}, "charge_correction_eV": 0.79, "nearest_atoms": ["Nb 0.00 -0.88 -0.10", "S 1.57 -1.81 1.52", "S -1.57 -1.81 1.51", "S 0.00 0.90 -1.74", "S 1.59 -1.88 -1.63", "S -1.59 -1.88 -1.63", "W 1.51 1.78 -0.13", "W -1.51 1.78 -0.13", "S -3.05 0.89 1.48", "S 3.05 0.89 1.48", "S -1.52 3.54 1.49", "S 1.52 3.54 1.49", "W 3.14 -0.93 -0.05", "W -3.14 -0.93 -0.06", "W 1.58 -3.68 -0.02", "W -1.58 -3.68 -0.02"]}], "run_times": ["r²SCAN+rVV10 single point in our DFT code (48 atoms): 13 s on 4 vCPUs (AMD EPYC).", "r²SCAN+rVV10 rough relaxations of the search, up to eight in turn, in our DFT code, 14 runs (47 atoms): 22 to 2,654 s each on 4 vCPUs (AMD EPYC, Intel Xeon).", "relaxations with a learned potential, and not DFT (47 atoms): 11 s on one shared H100.", "relaxations with the learned potential PET-MAD, and not DFT (47 atoms): 224 s on 16 vCPUs (AMD EPYC).", "r²SCAN+rVV10 single point in our DFT code, 6 runs (107 to 108 atoms): 21 to 69 s each on 16 vCPUs (AMD EPYC, Intel Xeon).", "r²SCAN+rVV10 relaxation in our DFT code, 8 runs (107 atoms): 32 to 164 s each on 16 vCPUs (AMD EPYC, Intel Xeon).", "HSE06 single point in our DFT code (108 atoms): 15 s on one H200.", "HSE06 relaxation in our DFT code, 3 runs (107 atoms): 18 to 22 s each on one H200.", "HSE06 relaxation in our DFT code, 2 runs (107 atoms): 17 to 19 s each on one H100.", "HSE06 search for a lower electronic state in our DFT code, 3 runs (107 atoms): 30 to 145 s each on one H200.", "r²SCAN+rVV10 search for a lower electronic state in our DFT code, 4 runs (107 atoms): 123 to 346 s each on 16 vCPUs (AMD EPYC, Intel Xeon).", "screened hybrid single point in our DFT code (108 atoms): 20 s on one H200.", "screened hybrid single point with a search for a lower electronic state in our DFT code, 3 runs (107 atoms): 33 to 77 s each on one H200.", "rev-vdW-DF2 single point in our DFT code (108 atoms): 19 s on 16 vCPUs (AMD EPYC).", "rev-vdW-DF2 relaxation with a search for a lower electronic state in our DFT code, 4 runs (107 atoms): 35 to 107 s each on 16 vCPUs (AMD EPYC).", "r²SCAN+rVV10 spin–orbit single point in our DFT code (108 atoms): 9 s on one H200.", "r²SCAN+rVV10 spin–orbit single point with a search for a lower electronic state in our DFT code, 3 runs (107 atoms): 19 to 27 s each on one H200.", "HSE06 search for a lower electronic state in our DFT code (107 atoms): 812 s on 32 vCPUs (AMD EPYC).", "screened hybrid single point with a search for a lower electronic state in our DFT code (107 atoms): 87 s on one H100.", "r²SCAN+rVV10 spin–orbit single point with a search for a lower electronic state in our DFT code (107 atoms): 33 s on one H100."]}